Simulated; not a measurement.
{"formula": "Hg2SnBr8", "space_group": "C2/m", "property": "relaxed structure and formation energy", "method": {"name": "r²SCAN+rVV10", "program": "dft", "known_error": "On crystals of molecules or chains in our tests, it missed measured formation enthalpies by 0.07 eV per atom and volumes by 3% on average. Its competing phases and elements may have used any of our builds. Put on one zero, their energies agreed within 0.13 meV per atom in nine of ten, but about one magnetic run in fifty ended in another state."}, "notes": ["The values with spin–orbit coupling rest on a further run, with no atom moved. All the others leave it out.", "The hull is built from a list of measured and predicted phases of these elements, in the same method. Most of those were relaxed by a learned potential and then loosely by DFT, which in a few left the potential's cell as it was.", "A label such as Br1 counts that element's sites, in the structure's order.", "Our list of phases has no other structure of this formula, so none was compared.", "The gap of a halide in r²SCAN+rVV10 is typically 25 to 35% too narrow, by our tests."], "structure": {"cell": {"a": 14.448, "b": 7.634, "c": 6.597, "beta": 96.76}, "sites": [["Hg", "4i", 0.1919, 0, 0.675], ["Sn", "2a", 0, 0, 0], ["Br", "4i", 0.1612, 0, 0.2242], ["Br", "4i", 0.3606, 0, 0.6588], ["Br", "8j", 0.0689, 0.2419, 0.7707]], "relaxed_in": "r²SCAN+rVV10", "before_relaxation": {"source": "a calculated one from the Alexandria database", "space_group": "C2/m", "cell": {"a": 15.06, "b": 8.332, "c": 6.923, "beta": 95.34}, "sites": [["Hg", "4i", 0.1854, 0, 0.6647], ["Sn", "2a", 0, 0, 0], ["Br", "4i", 0.1504, 0, 0.2227], ["Br", "4i", 0.3473, 0, 0.623], ["Br", "8j", 0.0699, 0.2252, 0.7778]]}}, "values": {"formation_energy_eV_per_atom": -0.56, "energy_above_hull_meV_per_atom": 74, "cohesive_energy_eV_per_atom": 2.09, "band_gap_eV": 1.5, "gap_is_direct": false, "least_direct_gap_eV": 1.53, "density_g_per_cm3": 5.33, "volume_Å3_per_atom": 32.85, "magnetic_order": "none", "formation_energy_with_spin_orbit_eV_per_atom": -0.557, "band_gap_with_spin_orbit_eV": 1.47, "least_direct_gap_with_spin_orbit_eV": 1.47, "dimensions_of_bonding": 1, "is_polar": false, "nearest_neighbours_Å": {"Hg–Br": 2.45, "Sn–Br": 2.61}, "neighbours": {"Hg": "4 Br (1 at 2.45, 2 at 2.69 and 1 at 2.96 Å) [HgBr₄, with angles of 87, 89, 102 and 134°]", "Sn": "6 Br (2 at 2.61 and 4 at 2.65 Å) [SnBr₆ octahedron]", "Br1": "1 Sn at 2.61 Å and 1 Hg at 2.96 Å (Sn–Br–Hg 126°)", "Br2": "1 Hg at 2.45 Å", "Br3": "1 Sn at 2.65 Å and 1 Hg at 2.69 Å (Sn–Br–Hg 88°)"}, "shortest_distances_of_other_pairs_Å": {"Hg–Sn": 3.7}, "lowest_mixture_of_other_formulas": [{"formula": "HgBr2", "space_group": "Cmc2_1", "share_of_atoms": 0.545, "formation_energy_eV_per_atom": -0.542, "structure_is_from": "the Materials Project"}, {"formula": "SnBr4", "space_group": "P2_1/c", "share_of_atoms": 0.455, "formation_energy_eV_per_atom": -0.744, "structure_is_from": "the Materials Project"}], "energy_above_that_mixture_meV_per_atom": 74}, "notes_on_the_results": {"notes": ["DFT reaches this structure both by itself and after a learned potential has taken the relaxation's first steps. No distortion of lower symmetry was looked for, except any that an order of spins or orbitals brings, so the crystal may be unstable against one.", "Through its 4 Br, Hg shares an edge with 1 Sn, and a corner with 1 Sn. Through its 6 Br, Sn shares edges with 2 Hg, and corners with 2 Hg.", "The strongest bonds, judged by their lengths, form chains, and the shortest contact between those is Br–Br at 3.60 Å.", "The formation energy is relative to solid Hg, grey Sn and solid Br₂.", "No moments survive from a start with parallel spins.", "The band gap is indirect, from a point near k = (0.16, 0, 0.16) to Γ. At their nearest, the two edges' k-points lie 0.18 Å⁻¹ apart. The least direct gap lies at Γ. Here k is in the reciprocal axes of the conventional cell."]}, "run_times": {"relaxation_and_ground_state": ["The learned potential PET-MAD, first guess at the structure, which DFT may not use (11 atoms): 12 s on 4 vCPUs (Intel Xeon).", "r²SCAN+rVV10 single point, 3 runs (11 atoms): from 7 s (24 k-points) to 17 s (30 k-points, spin-polarised) on 4 vCPUs (Intel Xeon), summing to 39 s.", "r²SCAN+rVV10 relaxation, 4 runs (11 atoms): from 7 s (24 k-points, 7 steps) to 12 s (18 k-points, 8 steps) on 16 vCPUs, summing to 40 s.", "r²SCAN+rVV10 single point with band energies (11 atoms, 30 k-points, bands at 67 k-points): 9 s on 16 vCPUs (Intel Xeon).", "r²SCAN+rVV10 single point with band energies, 2 runs (11 atoms, 30 k-points): 11 s (bands at 10 k-points) and 19 s (bands at 15 k-points) on 4 vCPUs (Intel Xeon).", "r²SCAN+rVV10+SOC single point with band energies (11 atoms, 24 k-points, bands at 12 k-points): 21 s on 16 vCPUs (Intel Xeon).", "Together these used 24 vCPU-minutes."]}}